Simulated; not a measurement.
{"formula": "LaCuS2", "space_group": "P2_1/c", "property": "lattice thermal conductivity", "of": {"temperature_K": 600}, "method": {"name": "the phonons' Boltzmann equation with three-phonon, four-phonon and isotope scattering, and wave-like tunnelling between branches, on forces from r²SCAN", "program": "The DFT code, phono3py 4.13 and FourPhonon 1.3, with our own scripts for the force constants", "known_error": "In our tests near 300 K, some in PBEsol, crystals that were too anharmonic for this method or had imaginary modes came out at 0.3 to 4 times the measured value."}, "notes": ["Wavevectors q are in the reciprocal axes of the conventional cell.", "The remaining notes are on the crystal's structure and ground state.", "A real form can lie above another if it is made at high pressure or temperature. DFT can also misrank two forms, as r²SCAN puts rutile above anatase, and hcp Co above bcc.", "r²SCAN puts Cu's and Ag's filled d levels too high, so such a compound's gap is typically 0.6 to 1.1 eV too narrow, and can close."], "caution": "Some of these results are doubtful; see the notes after them.", "structure": {"cell": {"a": 6.618, "b": 7.311, "c": 6.929, "beta": 98.05}, "sites": [["La", "4e", 0.1898, 0.0534, 0.301], ["Cu", "4e", 0.4258, 0.6608, 0.4496], ["S", "4e", 0.092, 0.7261, 0.4984], ["S", "4e", 0.4156, 0.1173, 0.725]], "relaxed_in": "r²SCAN", "starting_structure": "a measured one from the Crystallography Open Database"}, "values": {"conductivity_W_per_m_K": null}, "ground_state": {"method": "r²SCAN", "program": "dft", "energy_above_hull_meV_per_atom": 12, "magnetic_order": "none"}, "notes_on_the_results": {"notes": ["The conductivity isn't settled, since at 600 K the calculated widths of its phonons are on average 21.0% of their frequencies, counting none as over 100%, and we trust this perturbation theory only up to 8%. Without four-phonon scattering, whose calculated rates are unsure once they are so high, the mean width would be 9.8%. The fitted force constants give no imaginary phonon.", "The solution itself came to 0.54 W/(m K), as a mean over directions. That and the figures below may be far off, and count as no values. In our tests, crystals that were too anharmonic mostly came out at 0.4 to 0.9 times their measured conductivities, but CuI at 4 times. The force constants were fitted to the forces in 86 randomly displaced supercells, with Born charges found by perturbation theory with r²SCAN.", "By direction, the solution came to 0.52 W/(m K) along a, 0.57 along b and 0.53 along c.", "The heat capacity is 1.96 MJ/(m³ K). In displacements as large as classical thermal motion's, the cubic forces are 28% of the harmonic ones. The strongest bonds set that figure, which says little of a loosely held atom. Over all the modes, most of which carry little heat, the phonons' widths are on average 21.0% of their frequencies, and would be 9.8% without four-phonon scattering. Four-phonon collisions make 36% of the scattering of those that carry the heat.", "Half of the heat is carried by phonons below 32 cm⁻¹, and nine tenths below 146, in a spectrum that reaches 311 and whose widest gap runs from 165 to 184. Half is carried by free paths of over 5.7 nm, in modes that hold 0.29% of the heat capacity. Half is carried by phonons that are faster than 2.4 km/s, and half by those that live longer than 2.1 ps. These medians follow whichever modes still carry the heat, so more scattering can raise them.", "By frequency, in steps of 25 cm⁻¹ from zero, the shares of the heat are 34, 30, 4, 13, 5, 4, 1, 0, 2 and 3%, with 3% above 250. By branch, counted from the lowest at each wavevector, the first 6 carry 28, 30, 8, 0, 1 and 1%, and the other 42 together 32%.", "These are the 8 modes with the largest shares of the heat on this mesh of 441 wavevectors, each with its number of equivalent wavevectors, its frequency, speed and lifetime, and their joint share: branch 1 at q = (0, 0, 1/7), ×2, 18 cm⁻¹, 2.6 km/s, 19 ps, 5.5%; branch 2 at q = (0, 1/7, 1/7), ×4, 26 cm⁻¹, 2.8 km/s, 8.9 ps, 4.9%; branch 1 at q = (1/9, 0, 0), ×2, 14 cm⁻¹, 2.5 km/s, 20 ps, 4.5%; branch 2 at q = (1/9, 0, 0), ×2, 17 cm⁻¹, 3.0 km/s, 15 ps, 4.4%; branch 3 at q = (1/9, 0, 0), ×2, 25 cm⁻¹, 4.3 km/s, 6.0 ps, 3.8%; branch 2 at q = (0, 1/7, 0), ×2, 20 cm⁻¹, 3.0 km/s, 9.3 ps, 3.7%; branch 1 at q = (0, 1/7, 1/7), ×4, 26 cm⁻¹, 2.5 km/s, 6.8 ps, 3.2%; branch 1 at q = (1/9, 1/7, 0), ×4, 21 cm⁻¹, 2.5 km/s, 5.4 ps, 2.3%. The modes nearest Γ also stand for the longer waves that the mesh misses, so their shares, and those of the lowest frequencies, depend on the mesh. The four-phonon rates are sampled at random, so the lifetime and share of a mode that is scattered mostly that way can be far off.", "It would be 43% higher without four-phonon scattering, the same with one isotope of each element, and the same by relaxation times, which treat every collision as resisting the flow. Tunnelling between modes gives 53% of it, or 0.29 W/(m K), which is left out of the shares of the heat above. Our own correction for the longest sound waves, which phono3py's mesh samples poorly, gives 9% of the conductivity. In grains of 100 nm, whose walls scatter every phonon, it is 0.51 W/(m K), or 94% as much. Of the heat in those grains, tunnelling aside, half is carried below 38 cm⁻¹ and nine tenths below 188, and the lowest three branches carry 61%. With the bulk crystal's tunnelling, the conductivity within such a grain is 0.48 W/(m K) along a, 0.55 along b and 0.50 along c. Tunnelling isn't calculated again for the mean values without four-phonon scattering, with one isotope of each element and in grains, but is held at 0.29 W/(m K).", "By the fitted force constants, the lowest optical mode at Γ is 49 cm⁻¹, with 94% of its kinetic energy on Cu; and the lowest mode of the waves that double the cell, at q = (1/2, 0, 0), is 46 cm⁻¹, with 69% of its kinetic energy on Cu and 25% on La.", "At 600 K its phonons are strongly damped. Heat then also shifts their frequencies, which is left out, and can change the value by a third or more.", "A separate calculation of its harmonic spectrum, by frozen waves, found no imaginary mode at its own wavevectors.", "The remaining notes are on the crystal's structure and ground state.", "The crystal lies 12 meV per atom above another structure of this formula, one from our own calculations in space group Pnma."]}, "run_times": {"this_property": ["Drawing of randomly displaced supercells: 1 s on 4 vCPUs (Intel Xeon).", "r²SCAN single point, 90 runs: from 10 s (48 atoms, 6 k-points) to 88 s (80 atoms, 12 k-points) on 16 vCPUs (AMD EPYC), summing to 40 min.", "r²SCAN DFPT permittivity and Born charges with their ground state (16 atoms, 48 k-points, 5×5×5 k-mesh for the density and further k-points of its own for the field's response): 87 s on 16 vCPUs (AMD EPYC).", "phono3py and FourPhonon, phonon Boltzmann transport with three-phonon scattering and randomly sampled four-phonon processes, after a fit of force constants to given forces (16 atoms, 441 three-phonon q-points): 5.1 min on 16 vCPUs (Intel Xeon).", "Together these used 12 vCPU-hours."]}}